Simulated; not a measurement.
{"formula": "NdNiSn", "space_group": "Pnma", "property": "electric field gradients and quadrupole couplings", "method": {"name": "r²SCAN", "program": "our DFT code", "known_error": "In our tests on 74 crystals, 83 quadrupole couplings of various elements lay typically 10% from the measured ones, and within 25% four times in five, though small ones can be far off."}, "notes": ["The gradients are for atoms at rest. Vzz is the tensor's principal value of largest size. A coupling is the size of eQVzz/h, for the isotope's tabulated quadrupole moment Q (Stone, IAEA, INDC(NDS)-0833, 2021).", "Spin–orbit coupling is left out, which can move the gradients at and beside Sn. In our tests it moved some heavy elements' by next to nothing, and Bi's in Bi₂Se₃ by over half.", "The gradient at Ni is less sure than the known error says. In our repeats of gradients over 0.3 × 10²¹ V/m² that passed our other checks, our DFT code's and VASP's sizes differed by over a quarter at 17 of 48 sites of Ni and 12 of 44 of Ir, against 4% of all others.", "In our tests on five metals of lanthanides with 4f in the core, each relaxed in both codes, our DFT code's and VASP's gradients at atoms other than the lanthanide and Pt differed by up to a quarter, and small ones and their asymmetries by more.", "Any hyperfine field from the 4f moments of Nd is left out.", "The remaining notes are on the crystal's structure and ground state.", "Nd is calculated as trivalent, with its 4f electrons held in the core, so their moment and levels are left out. Its PAW file is pslibrary's, regenerated with an added f projector that was set by agreement with VASP.", "The ground state's values with spin–orbit coupling are our DFT code's without it, plus the changes that VASP finds in r²SCAN, since our DFT code can't add it with our PAW files that hold 4f electrons in the core."], "caution": "Some of these results are doubtful; see the notes after them.", "structure": {"cell": {"a": 7.492, "b": 4.571, "c": 7.597}, "sites": [["Nd", "4c", -0.021, 0.25, 0.1968], ["Ni", "4c", 0.1875, 0.25, 0.5824], ["Sn", "4c", 0.3153, 0.25, 0.9089]], "relaxed_in": "r²SCAN", "starting_structure": "a measured one from the Crystallography Open Database"}, "values": {"sites": {"Nd": {"Vzz_1e21_V_per_m2": null}, "Ni": {"Vzz_1e21_V_per_m2": -1.94, "asymmetry": 0.6, "Vzz_axis": "along b", "isotope": "61Ni", "quadrupole_coupling_size_MHz": 7.59, "highest_NQR_line_MHz": 4.02}, "Sn": {"Vzz_1e21_V_per_m2": 6.33, "asymmetry": 0.32}}}, "ground_state": {"method": "r²SCAN", "program": "our DFT code", "energy_above_hull_meV_per_atom": 0, "magnetic_order_without_4f_moments": "none"}, "notes_on_the_results": {"notes": ["In 10²¹ V/m², Vzz comes out as +6.55 (asymmetry 0.66) at Nd. That isn't given as a value, since the 4f electrons are frozen as a round shell, which leaves out their own gradient.", "By Löwdin's projections, Ni's d orbitals hold 8.90 electrons, and dxy + dx²−y² − (dxz + dyz)/2 − dz² is −0.02, with z along the axis of Vzz. These counts move charge from anions to cations, so they compare only between sites with like neighbours, and to about 0.03 electron. A positive imbalance makes Vzz more positive, but uneven p orbitals, which aren't counted, often outweigh it.", "At Sn, a coarser mesh of k-points may change the gradient by up to a quarter, or by 0.04 × 10²¹ V/m² where it is small.", "The remaining notes are on the crystal's structure and ground state.", "Learned potentials relaxed some other structures of this formula and put them higher, and DFT didn't calculate them, so one may still be lower."]}, "run_times": {"this_property": ["Our DFT code, r²SCAN single point with electric field gradients, 2 runs (12 atoms): 12 s (350 k-points) and 27 s (720 k-points) on 16 vCPUs (AMD EPYC).", "Our DFT code, r²SCAN single point (12 atoms, 350 k-points): 18 s on 16 vCPUs (AMD EPYC).", "Together these used 15 vCPU-minutes."]}}